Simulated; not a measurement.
{"material": "amorphous Si₇₀Al₃₀ oxynitride with 26% N", "nominal_atomic_percent": {"Al": 11.38, "N": 16.14, "O": 45.94, "Si": 26.54}, "how_its_cells_were_made": "The learned potential PET-MAD-S 1.6 cooled 6 melts of about 101 atoms (starting temperature 3900 to 4400 K) at 86 to 97 K/ps, with its pressure corrected to DFT's, to 45% of their starting temperature, and then to 300 K in a few ps. VASP, in r²SCAN+rVV10 without spin, then relaxed each glass's atoms and volume at 0 K. Springs kept the hot anions from pairing. So fast a quench leaves more disorder than a real glass has, and the composition may really crystallise or unmix.", "cell": "Number 3 of 6. One cell's values scatter about the glass's.", "atoms_in_the_cell": {"Al": 12, "N": 16, "O": 46, "Si": 26}, "structure": {"method": "A learned potential's quench, last relaxed in r²SCAN+rVV10 by our DFT code.", "cubic_cell_side_angstrom": 10.735, "positions_angstrom": {"Al": [[2.33, 8.63, 5.37], [7.39, 9.55, 6.23], [6.63, 6.48, 9.7], [0.04, 3.21, 2.78], [1.77, 5.1, 9.19], [2.63, 6.87, 0.82], [0.0, 3.43, 7.14], [5.05, 1.25, 0.45], [8.31, 4.17, 1.13], [0.39, 9.6, 8.02], [5.82, 0.83, 7.23], [0.12, 7.85, 10.41]], "N": [[2.92, 6.36, 8.24], [4.71, 2.22, 6.68], [5.6, 4.0, 4.55], [5.86, 9.19, 2.41], [8.32, 6.39, 9.01], [6.68, 0.33, 0.53], [2.86, 5.05, 0.12], [3.27, 2.33, 4.31], [0.55, 1.92, 4.11], [10.02, 8.55, 9.01], [5.5, 6.34, 2.91], [3.02, 3.64, 8.72], [4.15, 8.41, 4.63], [7.05, 9.0, 9.16], [3.9, 9.11, 8.88], [6.85, 3.64, 2.16]], "O": [[8.86, 4.09, 10.23], [10.15, 10.66, 7.08], [1.76, 8.55, 7.26], [2.17, 5.9, 2.42], [3.91, 7.83, 1.28], [0.1, 6.04, 10.29], [4.98, 2.91, 10.59], [9.19, 2.76, 2.01], [3.6, 0.47, 10.64], [10.45, 4.93, 3.04], [10.52, 10.11, 3.26], [9.56, 7.57, 3.34], [10.11, 4.27, 5.81], [3.06, 0.9, 8.06], [1.47, 10.14, 9.3], [6.0, 6.57, 5.49], [4.68, 0.24, 4.31], [1.91, 7.73, 10.12], [8.55, 5.83, 1.59], [6.84, 9.47, 4.66], [0.19, 8.36, 1.3], [1.52, 3.29, 1.81], [1.63, 4.41, 4.56], [8.29, 5.49, 4.26], [8.57, 0.54, 9.19], [5.19, 5.22, 9.48], [1.75, 2.77, 6.59], [7.52, 4.44, 6.43], [6.29, 7.14, 0.47], [8.53, 9.46, 1.75], [5.57, 7.19, 8.21], [5.91, 0.7, 8.93], [8.3, 8.3, 6.91], [5.67, 9.73, 6.97], [7.6, 0.59, 6.74], [0.14, 4.62, 8.46], [8.28, 2.83, 4.46], [1.62, 10.2, 5.16], [9.51, 2.38, 7.62], [3.58, 5.84, 4.73], [4.97, 4.87, 6.99], [4.1, 4.13, 2.28], [2.29, 0.26, 2.83], [4.63, 1.49, 2.11], [1.44, 7.26, 4.67], [7.42, 0.86, 2.98]], "Si": [[9.59, 5.31, 9.49], [8.63, 4.24, 5.23], [7.15, 10.67, 9.73], [3.19, 2.41, 7.58], [2.62, 8.0, 8.6], [4.64, 2.78, 5.12], [3.66, 1.01, 3.24], [9.24, 6.01, 3.03], [7.14, 10.3, 1.95], [9.88, 8.88, 2.43], [5.59, 4.57, 2.84], [4.08, 4.03, 10.01], [1.0, 0.24, 3.87], [4.5, 5.9, 8.1], [1.75, 2.82, 4.86], [2.63, 4.4, 1.71], [6.13, 5.01, 5.87], [9.01, 0.89, 7.66], [5.45, 7.64, 1.73], [3.01, 10.59, 9.33], [5.36, 9.5, 4.04], [4.8, 6.86, 4.41], [7.81, 2.43, 2.95], [5.51, 8.88, 8.38], [2.07, 5.91, 4.14], [8.52, 8.06, 8.49]]}}, "density": {"method": "The volume that VASP's r²SCAN+rVV10 gave after the learned potential's quench.", "known_error": "It was 4% from the measured density (root mean square) in 45 oxide glasses and dense films.", "g_per_cm3": 2.7}, "thermal_conductivity": {"method": "Calculated by the harmonic theory of Allen and Feldman, in r²SCAN+rVV10 without spin, by our plane-wave PAW DFT code. That relaxed the cell's atoms again at its volume, to 0.003 eV/Å, and found its force constants by perturbation theory, at 500 eV and Γ. They were interpolated to 4×4×4 wavevectors, with the long-ranged forces of the Born charges. A mode's diffusivity sums its couplings to the others by the heat flux, and we gave that sum's delta function a Gaussian's standard deviation of 1.6 meV, which is four spacings of the lower half of the modes. The modes have Bose–Einstein statistics, and the structure is frozen at every temperature. Anharmonicity, the long free paths of sound waves, any electrons' heat and a film's interfaces are left out.", "known_error": "It usually reads low, and it failed its check on films. For about 55 bulk oxide glasses at room temperature, it gave a median 0.8 of the measured value, and 0.65 to 1.1 for eight in ten. About a quarter of those were measured as diffusivities, which we multiplied by our own heat capacities. For 19 oxide and nitride films the median was 0.8 too, but that range was 0.5 to 1.6, and it predicted the changes between one laboratory's films no better than assuming none. In–Zn and In–Ga–Zn oxides read 0.45 to 0.75, and no oxide of Hf or Zr could be checked. Other temperatures are nearly unchecked, and the cold values can be much lower still, as Si₃N₄'s was at 100 K.", "at_300_k_w_per_m_k": 1.02, "along_x_y_and_z_at_300_k_w_per_m_k": [1.05, 1.07, 0.941], "by_temperature_w_per_m_k": {"100 K": 0.449, "150 K": 0.663, "200 K": 0.818, "250 K": 0.933, "300 K": 1.02, "400 K": 1.14, "500 K": 1.21, "600 K": 1.26}}, "dielectric_response": {"method": "Perturbation theory in r²SCAN+rVV10 by our DFT code, on a shifted 2×2×2 mesh, with the ions' part from the harmonic modes at Γ. One soft mode can dominate that part in a cell.", "known_error": "These weren't themselves checked against measurements. In 356 oxide cells both constants were a median 2% above those of a method in VASP, whose static constant erred by about 25% against measured oxides. That one was 1.6 to 1.8 times too high for five of nine films with much La or Zr, and only 0.4 to 0.6 of the four highest measured constants, those of Nb₂O₅, SrTa₂O₆, LaLuO₃ and a bismuth borate.", "electronic_dielectric_constant": 2.8, "static_dielectric_constant": 6.37, "mean_born_charges_e": {"Al": 2.75, "N": -2.11, "O": -1.77, "Si": 3.16}}, "run_times": ["r²SCAN+rVV10 relaxation, perturbation theory with a field and Allen–Feldman sums in our DFT code (100 atoms): 378 s on 16 vCPUs (AMD EPYC)."]}